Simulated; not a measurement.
{"material": "amorphous Ge₃₂As₇Se₆₁", "nominal_atomic_percent": {"As": 7.0, "Ge": 32.0, "Se": 61.0}, "how_its_cells_were_made": "A learned potential (a NEP) cooled 6 melts of about 100 atoms (starting temperature 1200 K) at 0.7 K/ps, under 0.3 GPa, and another, PET-MAD, annealed them. VASP, in r²SCAN+rVV10 without spin, then relaxed each glass's atoms and volume at 0 K. The melts were cooled under a load, which was chosen to bring six trial glasses near their measured densities. So fast a quench leaves more disorder than a real glass has, and the composition may really crystallise or unmix.", "cell": "Number 6 of 6. One cell's values scatter about the glass's.", "atoms_in_the_cell": {"As": 8, "Ge": 32, "Se": 61}, "structure": {"method": "A learned potential's quench, last relaxed in r²SCAN+rVV10 by our DFT code.", "cubic_cell_side_angstrom": 14.412, "positions_angstrom": {"As": [[13.45, 8.51, 0.76], [12.66, 2.46, 0.86], [11.68, 10.35, 0.82], [0.5, 6.41, 10.1], [1.81, 5.87, 2.8], [7.1, 7.13, 13.64], [0.59, 3.31, 0.55], [5.61, 13.14, 14.07]], "Ge": [[12.68, 0.79, 3.52], [12.2, 8.49, 8.7], [12.01, 11.91, 3.05], [1.71, 0.63, 9.53], [2.53, 2.71, 12.19], [0.96, 8.79, 9.63], [3.48, 13.09, 2.02], [6.73, 10.97, 13.73], [10.64, 2.98, 12.94], [4.7, 4.93, 12.5], [10.5, 8.18, 6.99], [6.17, 8.18, 6.15], [9.22, 4.58, 6.21], [9.49, 9.67, 14.18], [11.48, 8.09, 4.79], [3.34, 7.23, 7.63], [5.91, 5.11, 2.07], [7.53, 10.57, 10.62], [5.63, 4.65, 5.75], [2.65, 3.6, 8.03], [4.48, 1.85, 3.55], [3.46, 14.19, 6.45], [3.83, 6.49, 1.37], [14.03, 0.76, 7.09], [2.25, 9.56, 2.25], [7.25, 13.96, 9.53], [11.92, 4.24, 4.88], [5.85, 11.39, 7.07], [10.04, 14.22, 5.24], [8.83, 10.33, 4.75], [8.73, 1.79, 11.0], [12.94, 10.0, 11.92]], "Se": [[5.82, 9.5, 12.13], [2.28, 11.63, 3.48], [0.58, 2.7, 9.06], [7.91, 5.52, 0.91], [12.54, 13.61, 5.34], [8.88, 6.52, 7.6], [3.61, 4.04, 10.51], [10.39, 1.12, 3.17], [3.87, 0.93, 8.49], [13.83, 14.4, 1.71], [1.04, 9.73, 0.2], [4.46, 8.75, 1.92], [6.24, 9.5, 8.38], [9.48, 12.25, 3.52], [8.49, 2.0, 13.33], [14.14, 9.36, 7.67], [11.42, 4.61, 14.38], [6.39, 10.5, 4.8], [12.39, 11.75, 13.45], [3.44, 6.72, 13.42], [11.12, 3.35, 6.95], [11.28, 10.07, 10.24], [5.23, 5.74, 7.88], [5.36, 0.23, 5.05], [12.6, 6.33, 9.65], [9.42, 8.34, 3.54], [3.71, 8.27, 5.61], [2.29, 0.38, 11.81], [13.07, 6.31, 4.95], [0.73, 10.52, 11.22], [3.54, 11.88, 7.07], [1.03, 8.0, 3.56], [10.31, 3.52, 10.63], [1.51, 0.58, 5.44], [5.9, 12.47, 10.69], [3.61, 3.61, 4.98], [9.82, 4.8, 3.92], [0.49, 3.78, 12.64], [2.73, 0.96, 2.18], [12.82, 9.98, 4.42], [7.33, 3.15, 6.47], [0.38, 13.36, 8.67], [6.64, 1.81, 9.93], [12.24, 1.26, 13.26], [0.06, 5.57, 1.2], [5.86, 13.13, 2.1], [3.31, 8.76, 9.45], [12.92, 7.85, 12.92], [9.6, 10.38, 6.98], [9.36, 7.63, 12.93], [13.71, 2.91, 4.09], [6.27, 2.74, 2.28], [9.53, 14.11, 10.15], [7.58, 9.72, 1.19], [8.92, 11.64, 12.91], [3.32, 12.32, 14.19], [6.57, 6.13, 4.16], [7.38, 13.19, 7.25], [1.29, 5.94, 7.76], [6.82, 5.57, 11.75], [4.27, 2.97, 13.81]]}}, "density": {"method": "The volume that VASP's r²SCAN+rVV10 gave after the learned potential's quench.", "known_error": "It was about 4% under the measured density in 32 chalcogenide glasses and films.", "g_per_cm3": 4.29}, "thermal_conductivity": {"method": "Calculated by the harmonic theory of Allen and Feldman, in r²SCAN+rVV10 without spin, by our plane-wave PAW DFT code. That relaxed the cell's atoms again at its volume, to 0.003 eV/Å, and found its force constants by perturbation theory, at 300 eV and Γ. They were interpolated to 4×4×4 wavevectors, with the long-ranged forces of the Born charges. A mode's diffusivity sums its couplings to the others by the heat flux, and we gave that sum's delta function a Gaussian's standard deviation of 0.41 meV, which is four spacings of the lower half of the modes. The modes have Bose–Einstein statistics, and the structure is frozen at every temperature. Anharmonicity, the long free paths of sound waves, any electrons' heat and a film's interfaces are left out.", "known_error": "It usually reads low, and it failed its check on changes. For about 35 chalcogenide glasses and films at room temperature, it gave a median of about 0.75 of the measured value, and 0.6 to 1.15 for eight in ten. Most bulk selenides read about 0.7, as did Ge₂Sb₂Te₅, the best-measured film, while one laboratory's films and two Te-rich glasses mostly read high. It followed the changes among bulk Ge–Ga–Se glasses, but among like tellurides it did worse than assuming none. Other temperatures are unchecked, and many such glasses soften or crystallise below 600 K.", "at_300_k_w_per_m_k": 0.167, "along_x_y_and_z_at_300_k_w_per_m_k": [0.167, 0.176, 0.158], "by_temperature_w_per_m_k": {"100 K": 0.147, "150 K": 0.158, "200 K": 0.163, "250 K": 0.165, "300 K": 0.167, "400 K": 0.168, "500 K": 0.169, "600 K": 0.17}}, "dielectric_response": {"method": "Perturbation theory in r²SCAN+rVV10 by our DFT code, on one shifted k-point, with the ions' part from the harmonic modes at Γ. One soft mode can dominate that part in a cell.", "known_error": "These weren't checked against measurements, and defect levels in a quenched cell's gap can inflate them. In 99 chalcogenide cells the electronic constant was a median 6% above that of a method in VASP, and the static one 9%. In this cell, the program warned that the k-points may be too few for this response.", "electronic_dielectric_constant": 7.26, "static_dielectric_constant": 13.9, "mean_born_charges_e": {"As": 1.22, "Ge": 2.33, "Se": -1.38}}, "run_times": ["r²SCAN+rVV10 relaxation, perturbation theory with a field and Allen–Feldman sums in our DFT code (101 atoms): 1,034 s on 16 vCPUs (AMD EPYC)."]}